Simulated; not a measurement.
{"formula": "TaCoGa", "space_group": "P-6m2", "property": "plasma frequency and Fermi velocity", "method": {"name": "r²SCAN", "program": "The DFT code and BoltzTraP2 26.3.1", "known_error": "In our tests on 28 metals, its plasma frequencies missed the measured ones by 13% in the median and were mostly too high, most of all in the magnets Fe and FeSn, at 1.7 and 2.6 times the measured."}, "notes": ["BoltzTraP2 interpolated the bands from 407 irreducible k-points. The sums over the Fermi surface are at 300 K, without spin–orbit coupling, averaged over magnetic domains. The plasma frequency is Drude's, unscreened. All electrons are taken to have one mean free path λ, which isn't calculated. Correlations that make electrons heavier are left out.", "These are the figures of the magnetic order that is given, and can change much with that order.", "The remaining notes are on the crystal's structure and ground state.", "r²SCAN puts the magnetic metals Cr, Fe and Co too low in energy beside many of their compounds, so one that has been made can seem unstable, most of all where that element is among its competing phases.", "r²SCAN can give a metal moments that are too large, or that the real one lacks, and can choose the wrong order."], "caution": "The crystal's structure or ground state is in some doubt; see the notes after the results.", "values": {"plasma_frequency_eV": 4.56, "rms_fermi_velocity_1e5_m_per_s": 4.54, "resistivity_times_mean_free_path_1e-16_ohm_m2": 11.2, "lowest_plasma_frequency_eV": 3.86, "highest_plasma_frequency_eV": 5.7, "resistivity_times_mean_free_path_along_best_axis_1e-16_ohm_m2": 6.81, "resistivity_times_mean_free_path_along_worst_axis_1e-16_ohm_m2": 16.6}, "structure": {"cell": {"a": 4.15, "c": 2.819}, "sites": [["Ta", "1a", 0, 0, 0], ["Co", "1d", "1/3", "2/3", 0.5], ["Ga", "1f", "2/3", "1/3", 0.5]], "relaxed_in": "r²SCAN", "starting_structure": "a calculated one from the Alexandria database"}, "ground_state": {"method": "r²SCAN", "program": "dft", "energy_above_hull_meV_per_atom": 154, "magnetic_order": "antiferromagnetic"}, "notes_on_the_results": {"notes": ["The plasma frequency is 3.86 eV in the ab plane and 5.70 along c, with a root mean square of 4.56. On their own k-mesh, these sums have 0.54 states per eV and atom at the Fermi level.", "The resistivity times λ is 16.6 × 10⁻¹⁶ Ω m² in the ab plane and 6.81 along c, with a harmonic mean of 11.2.", "The remaining notes are on the crystal's structure and ground state.", "Another structure of this formula, one from Alexandria in space group P-62m, lies 100 meV per atom below the crystal."]}, "run_times": {"this_property": ["r²SCAN single point with band energies, 3 runs (6 atoms, 3,072 k-points, spin-polarised): from 17 s (bands at 163 k-points) to 69 s (bands at 407 k-points) on 16 vCPUs, summing to 1.8 min.", "BoltzTraP2, band interpolation and Boltzmann transport, 2 runs (6 atoms, 10 bands): 5 s (163 irreducible k-points) and 6 s (407 irreducible k-points) on 4 vCPUs (AMD EPYC).", "Together these used 30 vCPU-minutes."]}}